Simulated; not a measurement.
{"formula": "C8H18N2O9", "space_group": "P2/c", "property": "relaxed structure and formation energy", "method": {"name": "r²SCAN+rVV10", "program": "dft", "known_error": "On molecular and organic crystals with hydrogen in our tests, none with a Hubbard U, it put 14 formation energies 0.1 eV per atom below their measured enthalpies, and made volumes 5% too small, on average. Its competing phases and elements may have used any of our builds. Put on one zero, their energies agreed within 0.13 meV per atom in nine of ten, but about one magnetic run in fifty ended in another state."}, "notes": ["The hull is built from a list of measured and predicted phases of these elements, in the same method. Most of those were relaxed by a learned potential and then loosely by DFT, which in a few left the potential's cell as it was.", "The formation energy leaves out zero-point energy, which matters with so much hydrogen, and in our tests those of compounds rich in N–H bonds lay 0.06 to 0.19 eV per atom below their measured enthalpies.", "The cohesive energy is relative to free atoms, and not to free molecules.", "An organic compound can lie far above the hull and still keep, since its bonds change only over high barriers.", "The groups are judged by their atoms' distances, and leave out bonds to metals.", "A label such as C1 counts that element's sites, in the structure's order.", "The formation energy is relative to graphite, H₂ molecules, O₂ molecules and N₂ molecules.", "Our list of phases has no other structure of this formula, so none was compared.", "In a crystal of molecules, the gap in r²SCAN+rVV10 was typically 35 to 45% narrower than by G₀W₀ in our tests."], "structure": {"cell": {"a": 7.764, "b": 8.768, "c": 10.286, "beta": 121.2}, "sites": [["C", "4g", 0.2038, 0.0479, 0.1818], ["C", "4g", 0.2413, 0.2033, 0.1371], ["C", "4g", 0.2564, 0.0916, 0.6204], ["C", "4g", 0.4666, 0.4583, 0.5477], ["H", "4g", 0.0732, 0.292, 0.718], ["H", "4g", 0.0464, 0.0414, 0.1509], ["H", "4g", 0.1608, 0.485, 0.906], ["H", "4g", 0.2088, 0.3553, 0.5176], ["H", "4g", 0.2243, 0.3545, 0.3606], ["H", "4g", 0.2907, 0.0419, 0.3061], ["H", "4g", 0.3587, 0.0916, 0.0457], ["H", "4g", 0.4496, 0.3526, 0.906], ["H", "4g", 0.5143, 0.4696, 0.3597], ["O", "2e", 0, 0.6416, 0.25], ["O", "4g", 0.1878, 0.3207, 0.1707], ["O", "4g", 0.2029, 0.2193, 0.6413], ["O", "4g", 0.3365, 0.2063, 0.0628], ["O", "4g", 0.3493, 0.072, 0.5502], ["N", "4g", 0.2505, 0.419, 0.453]], "relaxed_in": "r²SCAN+rVV10", "before_relaxation": {"source": "a measured one from the Crystallography Open Database", "space_group": "P2/c", "cell": {"a": 8.028, "b": 8.701, "c": 10.655, "beta": 120.53}, "sites": [["C", "4g", 0.206, 0.047, 0.1878], ["C", "4g", 0.2387, 0.2056, 0.1454], ["C", "4g", 0.2507, 0.0902, 0.6215], ["C", "4g", 0.4692, 0.4533, 0.5443], ["H", "4g", 0.057, 0.3, 0.718], ["H", "4g", 0.0715, 0.0399, 0.1617], ["H", "4g", 0.1975, 0.4837, 0.9389], ["H", "4g", 0.2249, 0.3715, 0.515], ["H", "4g", 0.2281, 0.3755, 0.3799], ["H", "4g", 0.284, 0.0382, 0.293], ["H", "4g", 0.344, 0.087, 0.052], ["H", "4g", 0.468, 0.355, 0.929], ["H", "4g", 0.499, 0.492, 0.368], ["O", "2e", 0, 0.6407, 0.25], ["O", "4g", 0.1896, 0.3211, 0.1829], ["O", "4g", 0.2038, 0.2195, 0.64], ["O", "4g", 0.3218, 0.2119, 0.0682], ["O", "4g", 0.3339, 0.0657, 0.5491], ["N", "4g", 0.2592, 0.4265, 0.4613]]}}, "values": {"formation_energy_eV_per_atom": -0.704, "energy_above_hull_meV_per_atom": 99, "cohesive_energy_eV_per_atom": 4.46, "band_gap_eV": 5.36, "gap_is_direct": true, "least_direct_gap_eV": 5.36, "density_g_per_cm3": 1.59, "volume_Å3_per_atom": 8.09, "magnetic_order": "none", "covalent_groups_of_non_metals_per_formula_unit": {"C3H3O4": 2, "C2H10N2": 1, "H2O": 1}, "dimensions_of_bonding": 0, "is_polar": false, "nearest_neighbours_Å": {"H–O": 0.98, "H–N": 1.03, "C–H": 1.09, "C–O": 1.22}, "neighbours": {"C1": "2 H at 1.09 and 1.10 Å (105° apart) and 2 C at 1.51 and 1.53 Å (C–C–C 117°)", "C2 and C3": "2 O at 1.22 to 1.31 Å (122 to 124° apart) and 1 C at 1.51 to 1.53 Å", "C4": "2 H at 1.09 Å (109° apart), 1 N at 1.48 Å and 1 C at 1.51 Å (N–C–C 110°)", "H1": "1 O at 0.98 Å, facing 1 O at 1.69 Å (O–H···O 165°)", "H2, H6, H8 and H9": "1 C at 1.09 to 1.10 Å", "H3, H4 and H5": "1 N at 1.03 to 1.04 Å, facing 1 O at 1.76 to 1.85 Å (N–H···O 154 to 163°)", "H7": "1 O at 1.05 Å, facing 1 O at 1.44 Å (O–H···O 159°)", "O1": "2 H at 0.98 Å (107° apart)", "O2, O3 and O5": "1 C at 1.22 to 1.27 Å", "O4": "1 H at 1.05 Å and 1 C at 1.31 Å", "N": "3 H (1 at 1.03 and 2 at 1.04 Å) and 1 C at 1.48 Å"}, "lowest_mixture_of_other_formulas": [{"formula": "(NH4)4(CO3)(HCO3)2·H2O", "space_group": "Fmm2", "share_of_atoms": 0.5, "formation_energy_eV_per_atom": -0.915, "structure_is_from": "the Materials Project"}, {"formula": "H2O", "space_group": "R-3", "share_of_atoms": 0.324, "formation_energy_eV_per_atom": -1.067, "structure_is_from": "the Materials Project"}, {"formula": "C", "share_of_atoms": 0.176}], "energy_above_that_mixture_meV_per_atom": 99}, "measured": ["Measured at an unlisted temperature: a = 8.028 Å, b = 8.701 Å, c = 10.655 Å and β = 120.53° (Barnes and Weakley, Acta Crystallographica C, 2000; COD 2011270). The relaxed volume is 6.6% smaller. In the measured cell, the relaxed fractional coordinates put every atom but H within 0.17 Å of its measured place, and every H within 0.33 Å. A measured place of H is often rough, above all where it was found with X-rays, which hardly see H and put it too near the atom that it is bonded to."], "notes_on_the_results": {"notes": ["DFT reaches this structure both by itself and after a learned potential has taken the relaxation's first steps. No distortion of lower symmetry was looked for, except any that an order of spins or orbitals brings, so the crystal may be unstable against one.", "Its volume ends 7% smaller than in the measured structure from which it began. The calculation leaves out thermal and zero-point expansion.", "The strongest bonds, judged by their lengths, form separate C₂H₁₀N₂, C₃H₃O₄ and H₂O groups, and the shortest contact between those is H–O at 1.69 Å. Between atoms other than H it is O–O at 2.65 Å.", "No moments survive from a start with parallel spins.", "The band gap is direct, at a point near k = (0, 0.11, 0). Here k is in the reciprocal axes of the conventional cell."]}, "run_times": {"relaxation_and_ground_state": ["The learned potential PET-MAD, first guess at the structure, which DFT may not use (74 atoms): 50 s on 4 vCPUs (AMD EPYC).", "r²SCAN+rVV10 single point, 2 runs (74 atoms, 16 k-points, spin-polarised): 9 to 15 s each on 16 vCPUs (AMD EPYC).", "r²SCAN+rVV10 relaxation, 4 runs (74 atoms): from 14 s (12 k-points, 6 steps) to 44 s (16 k-points, 13 steps) on 16 vCPUs (Intel Xeon), summing to 2.0 min.", "r²SCAN+rVV10 single point with band energies, 3 runs (74 atoms, 16 k-points): from 11 s (bands at 30 k-points) to 21 s (bands at 69 k-points) on 16 vCPUs, summing to 52 s.", "Together these used 55 vCPU-minutes."]}}